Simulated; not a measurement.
{"reaction": "[Pt(H₂O)₄]²⁺ + I⁻ ⇌ [PtI(H₂O)₃]⁺ + H₂O", "what": "Binding of I⁻, to give Pt(II) with 1 × iodide, at a net charge of +1", "ligand": {"name": "iodide", "as_a_neutral_molecule": "HI", "SMILES_without_its_movable_protons,_and_with_its_donors_numbered": "[I-:1]"}, "about": "An equilibrium in water at 25 °C and infinite dilution, of the sort that decides what wet etches, cleans and polishes dissolve and keep in solution. A complex here has one central atom, and is given in its lowest form found, with whatever number of bound waters that has. Ions and ligands are crossed to fill series, so many of these species would really precipitate, polymerise or react further, or form too slowly to be seen, and none of that is considered.", "series": ["Binding of I⁻, to give M(II) with 1 × iodide, at a net charge of +1", "Binding of L, with a charge of −1, to give Pt(II) with 1 × L, at a net charge of +1", "Binding of I⁻, to give Pt(II) with n × iodide, at a net charge of +2 − n"], "method": {"solvent": "There are two models of the water, both inside a continuum. The fuller one gives each solute 12 explicit outer waters, beyond any that are bound to its centre. The other has no outer waters. The continuum has no hydrogen bonds, and hydrates small or highly charged ions too weakly, so without outer waters a reaction that neutralises charge is often too favourable by many powers of ten.", "structures": "The learned potential OrbMol-v2, with a cheap continuum and corrections from DFT, searched the number of bound waters, the donors, the protons' places, the shape and the conformation. The lowest forms were then relaxed in B3LYP-D4 by PySCF, in C-PCM water with SMD's radii, with def2-SVP on H to F, def2-TZVP on heavier atoms (less the main groups' f functions), and diffuse functions on N, chalcogens and halogens. They were ranked by their free energy in ωB97M-V, the main method, less 8 kJ/mol for each bound water, which is our estimate of its gain from outer waters. The lowest was given outer waters, as were any close second and any likely form with one or two more bound waters, which may last only among outer ones. The lowest of those was then taken, by that method and the potential's vibrations, or by DFT's own where those were in doubt. It's used in every method. The model with no outer waters uses the form from which that cluster was begun, which needn't be its own lowest. Except under its clusters, a species is described below as it is with no outer waters.", "outer_waters": "The learned potential searched about 250 arrangements of the outer waters on that form, and B3LYP-D4 relaxed the whole of the likeliest cluster in which the solute keeps its protons and ligands. Its vibrations are from one-sided differences of DFT's forces, less the potential's estimate of their anharmonic error. A solute X has the chemical potential of X(H₂O)₁₂, less that of (H₂O)₁₂ at a twelfth of the liquid's concentration. One minimum so stands for the liquid's many arrangements. Bound waters may come off as it relaxes, which leaves more than 12 outer ones, and those further ones are subtracted at water's own chemical potential. The solute's conformation isn't searched again among the waters, so it may keep an inner hydrogen bond that they would really open. A free ligand, or an ion with only water's ligands, usually has the mean of two or three independent searches. Any CCSD(T) value with outer waters is ωB97M-V's, plus what CCSD(T) changes in the reaction without them, in which each proton is for this counted as H₃O⁺ less H₂O. There is none if a species has another form among the waters.", "free_energies": "All methods share the terms for nuclear motion: a rigid rotor with B3LYP-D4's unscaled harmonic vibrations, from differences of its forces, with Grimme's free-rotor entropy for modes under about 100 cm⁻¹. Small imaginary wavenumbers, which waters' nearly free turns often give, count as real. The terms include the spin's multiplicity and the symmetry number, which for a complex and its clusters is that of its donors on the nearest ideal polyhedron, halved if it's chiral and its ligand isn't. A linear complex has the whole molecule's, if that is larger. Other forms, conformers and orbital degeneracy aren't counted. Solutes are at 1 mol/L, and water is the pure liquid.", "energies": "Final energies are single points by PySCF, in the def2-TZVPD basis with density fitting, in SMD's continuum of water at 25 °C, with SMD18's radii for Br and I and at least 2 Å for each metal. Elements past Kr have def2's scalar-relativistic core potentials, and there is no other relativity, no spin–orbit coupling and no counterpoise correction. The second continuum is C-PCM, with 1.2 times the van der Waals radii (1.32 Å for H, and at least 2.4 Å for metals) and no surface tensions. The values in a vacuum are on the same structures. There most ions with two or more negative charges don't bind their last electrons, which only the basis holds in. CCSD(T) is a composite estimate of its basis limit in a vacuum, with ωB97M-V's solvation energy added: Hartree–Fock in quadruple zeta, MP2's correlation extrapolated from triple and quadruple zeta (both by PySCF), and Psi4's DLPNO-CCSD(T) less its local MP2 in triple zeta, with its normal cut-offs, but for a tight one on pairs and looser ones on triples. The bases are jun-cc-pV(n+d)Z for H, B to F and Al to Cl, cc-pwCVnZ for the d block, and aug-cc-pwCVnZ less its highest diffuse shell for the heavier p block, with core potentials from Cu on. The d block's outer cores and the heavier p block's d shells are correlated, and other cores are frozen. On 14 small reactions of ours, the local approximation was 0.014 eV (0.6% of their mean size) from canonical CCSD(T) on average, and at most 0.04 eV (3%), and bound every complex a little too weakly.", "water": "With outer waters, a water molecule's chemical potential is the step from (H₂O)₁₂ to (H₂O)₁₃, by the means of about 16 searches of each. Without them, it's that of one molecule in the continuum, at 55.34 mol/L.", "properties": "Charges, spins and Wiberg's bond orders are of ωB97M-V's orbitals in SMD, in intrinsic atomic orbitals that are built on the free atoms' Hartree–Fock orbitals. The frontier levels are that calculation's too, where the lowest empty one is often a diffuse state, and the dipole is about the centre of mass.", "tests": "Of 464 species that were searched again with twice the starts, 13 came out over 14 kJ/mol lower with outer waters, which is 2.5 powers of ten in a constant, and 13 as much higher. The largest fall was 25 kJ/mol. Of 925 searches of outer waters on ions that had several, 1 ended over 25 kJ/mol above their middle one, or the lower of two. Such a stray is left out, but wouldn't be noticed in a complex with a ligand, which nearly always has only one. In 189 reactions with no outer waters, ωB97M-V/def2-QZVPPD was 2.9 kJ/mol from the main method on average (4.2% of their free energies' mean size). In 189 reactions with no outer waters, ωB97M-V by Psi4 was 0.9 kJ/mol from the main method on average (1.3% of their free energies' mean size).", "runs": "The runs below include those on rival forms, whose warnings needn't apply to the forms that are used."}, "results": [{"model": "with 12 outer waters", "equation": "[Pt(H₂O)₄]²⁺ + I⁻ ⇌ [PtI(H₂O)₃]⁺ + H₂O", "known_error": "Against 553 binding constants that were measured, or follow from measured constants, ωB97M-V's values with 12 outer waters were 2.5 powers of ten off on average (50% of their mean size), with a mean error of +1.8. The other methods' average misses were: PBE0-D3(BJ) 3.3, r²SCAN-D4 2.9, CCSD(T) 2.5 (on 131). Between like-charged cases that differ only in the ion or the ligand, the 2741 changes were off by 67% of their measured mean size, and 92% of the 1754 of a power of ten or more had the right sign. Within one oxidation state, the 2708 changes were off by 67% of their measured mean size, and 92% of the 1736 of a power of ten or more had the right sign. The check of ωB97M-V, whose marks were 2 powers of ten, 50% and 85%, was missed. For the 270 with a ligand that we class, like this one, as binding by one donor, the mean error was +0.3, with a standard deviation of 1.9. For the 137 with this case's charges, the mean error was +1.3, with a standard deviation of 2.0. For the 4 with this ligand, the mean error was −0.8. Too few have this ion to give an error for those.", "scatter": "Independent searches of one solute's outer waters scatter by about 6 kJ/mol, which here is a standard deviation of about 1.3 in the value.", "log₁₀ K of binding": {"ωB97M-V": 7.1, "PBE0-D3(BJ)": 7.9, "r²SCAN-D4": 7.7, "CCSD(T)": 9.5}, "agreement": "The 4 methods agree in sign, and span 2.4, or 34% of ωB97M-V's value. They share the structures and the model of the water, whose errors aren't in that spread."}, {"model": "with no outer waters", "equation": "[Pt(H₂O)₄]²⁺ + I⁻ ⇌ [PtI(H₂O)₃]⁺ + H₂O", "known_error": "Against 553 binding constants that were measured, or follow from measured constants, ωB97M-V's values with no outer waters were 9.3 powers of ten off on average (185% of their mean size), with a mean error of +9.3. The other methods' average misses were: PBE0-D3(BJ) 10.0, r²SCAN-D4 10.1, LC-ωPBE-D3(BJ) 10.4, CCSD(T) 9.1 (on 188). Between like-charged cases that differ only in the ion or the ligand, the 2741 changes were off by 121% of their measured mean size, and 93% of the 1754 of a power of ten or more had the right sign. Within one oxidation state, the 2708 changes were off by 120% of their measured mean size, and 93% of the 1736 of a power of ten or more had the right sign. The check of ωB97M-V, whose marks were 2 powers of ten, 50% and 85%, was missed. For the 270 with a ligand that we class, like this one, as binding by one donor, the mean error was +6.9, with a standard deviation of 5.1. For the 137 with this case's charges, the mean error was +7.7, with a standard deviation of 4.2. For the 4 with this ligand, the mean error was +4.8. Too few have this ion to give an error for those.", "log₁₀ K of binding": {"ωB97M-V": 14.8, "PBE0-D3(BJ)": 16.4, "r²SCAN-D4": 16.2, "LC-ωPBE-D3(BJ)": 15.0, "CCSD(T)": 17.3}, "agreement": "The 5 methods agree in sign, and span 2.5, or 17% of ωB97M-V's value. They share the structures and the model of the water, whose errors aren't in that spread.", "in_another_continuum": {"ωB97M-V in C-PCM": 17.5}}], "free_energy's_parts_kJ_per_mol": {"ωB97M-V energy in a vacuum": -929.2, "ωB97M-V SMD solvation": 858.0, "B3LYP-D4 nuclear motion, with spin and symmetry": -13.2, "total with no outer waters": -84.3, "ωB97M-V change to the model with outer waters": 44.0, "total with 12 outer waters": -40.3}, "species": [{"species": "[Pt(H₂O)₄]²⁺", "spin": "singlet", "spins_tried": ["singlet"], "coordination_number": 4, "shape": "square planar", "bonds_to_the_centre": [{"donor": "H₂O", "B3LYP-D4_lengths_Å": [2.039, 2.04, 2.04, 2.041], "ωB97M-V_bond_orders": [0.38, 0.38, 0.38, 0.38]}], "ωB97M-V_charges_e": {"Pt": 0.98, "H₂O, on average": 0.25}, "most_positive_proton": {"on": "O", "ωB97M-V_charge_e": 0.46, "B3LYP-D4_bond_length_Å": 0.976}, "ωB97M-V_levels_eV": {"highest filled": -10.311, "lowest empty": 0.051}, "ωB97M-V_dipole_D": 0.65, "ωB97M-V_SMD_solvation_energy_kJ_per_mol": -997.2, "CCSD_T1_diagnostic": 0.0139, "B3LYP-D4_zero_point_energy_kJ_per_mol": 272.6, "B3LYP-D4_symmetric_stretch_of_the_bonds_to_the_centre_cm⁻¹": 499, "symmetry_number": 8, "searched": {"relaxations by the learned potential": 264, "constitutions ranked by DFT": 3, "forms that DFT began to relax": 5}, "its_clusters_with_outer_waters": [{"hydrogen_bonds_given_to_the_outer_waters": 8, "hydrogen_bonds_taken_from_them": 1, "ωB97M-V_charge_on_them_e": 0.76, "B3LYP-D4_bonds_to_the_centre_Å": {"H₂O": [2.037, 2.038, 2.044, 2.045]}, "ωB97M-V_chemical_potential_less_that_with_no_outer_waters_kJ_per_mol": -75.3}, {"hydrogen_bonds_given_to_the_outer_waters": 8, "hydrogen_bonds_taken_from_them": 2, "ωB97M-V_charge_on_them_e": 0.74, "B3LYP-D4_bonds_to_the_centre_Å": {"H₂O": [2.038, 2.041, 2.043, 2.046]}, "ωB97M-V_chemical_potential_less_that_with_no_outer_waters_kJ_per_mol": -69.6}, {"hydrogen_bonds_given_to_the_outer_waters": 8, "hydrogen_bonds_taken_from_them": 2, "ωB97M-V_charge_on_them_e": 0.74, "B3LYP-D4_bonds_to_the_centre_Å": {"H₂O": [2.037, 2.042, 2.043, 2.05]}, "ωB97M-V_chemical_potential_less_that_with_no_outer_waters_kJ_per_mol": -62.2}]}, {"species": "I⁻", "spin": "singlet", "ωB97M-V_most_negative_donor's_charge_e": -1.0, "ωB97M-V_levels_eV": {"highest filled": -8.031, "lowest empty": 1.075}, "ωB97M-V_dipole_D": 0.0, "ωB97M-V_SMD_solvation_energy_kJ_per_mol": -234.9, "CCSD_T1_diagnostic": 0.0065, "B3LYP-D4_zero_point_energy_kJ_per_mol": 0.0, "symmetry_number": 1, "its_clusters_with_outer_waters": [{"hydrogen_bonds_given_to_the_outer_waters": 0, "hydrogen_bonds_taken_from_them": 4, "ωB97M-V_charge_on_them_e": -0.2, "ωB97M-V_chemical_potential_less_that_with_no_outer_waters_kJ_per_mol": -5.4}, {"hydrogen_bonds_given_to_the_outer_waters": 0, "hydrogen_bonds_taken_from_them": 5, "ωB97M-V_charge_on_them_e": -0.24, "ωB97M-V_chemical_potential_less_that_with_no_outer_waters_kJ_per_mol": -13.8}, {"hydrogen_bonds_given_to_the_outer_waters": 0, "hydrogen_bonds_taken_from_them": 4, "ωB97M-V_charge_on_them_e": -0.22, "ωB97M-V_chemical_potential_less_that_with_no_outer_waters_kJ_per_mol": -7.8}]}, {"species": "[PtI(H₂O)₃]⁺", "spin": "singlet", "spins_tried": ["singlet"], "coordination_number": 4, "shape": "square planar", "opposite_each_other": ["H₂O and H₂O", "H₂O and I"], "bonds_to_the_centre": [{"donor": "I", "B3LYP-D4_lengths_Å": [2.607], "ωB97M-V_bond_orders": [0.68]}, {"donor": "H₂O", "B3LYP-D4_lengths_Å": [2.045, 2.047, 2.135], "ωB97M-V_bond_orders": [0.37, 0.37, 0.24]}], "ωB97M-V_charges_e": {"Pt": 0.75, "I": -0.43, "H₂O, on average": 0.23}, "most_positive_proton": {"on": "O", "ωB97M-V_charge_e": 0.458, "B3LYP-D4_bond_length_Å": 0.976}, "ωB97M-V_levels_eV": {"highest filled": -8.997, "lowest empty": -0.381}, "ωB97M-V_dipole_D": 13.65, "ωB97M-V_SMD_solvation_energy_kJ_per_mol": -343.3, "CCSD_T1_diagnostic": 0.0156, "B3LYP-D4_zero_point_energy_kJ_per_mol": 204.6, "symmetry_number": 2, "searched": {"relaxations by the learned potential": 132, "constitutions ranked by DFT": 3, "forms that DFT began to relax": 7}, "B3LYP-D4_harmonic_wavenumbers_cm⁻¹": "76 103 117 131 161 168 182 196 235 380 471 484 607 662 676 736 816 852 1583 1588 1609 3683 3689 3708 3752 3755 3778", "B3LYP-D4_atoms_Å": "Pt 0.000 0.000 0.000; I 1.428 0.628 -2.088; O 0.722 -1.915 -0.036; O -0.850 1.856 0.110; O -1.139 -0.568 1.715; H 0.332 -2.450 0.681; H 1.689 -1.977 0.082; H -1.108 2.242 -0.748; H -0.275 2.516 0.542; H -2.069 -0.288 1.647; H -0.797 -0.148 2.525", "its_clusters_with_outer_waters": [{"hydrogen_bonds_given_to_the_outer_waters": 6, "hydrogen_bonds_taken_from_them": 3, "ωB97M-V_charge_on_them_e": 0.5, "B3LYP-D4_bonds_to_the_centre_Å": {"I": [2.622], "H₂O": [2.044, 2.049, 2.12]}, "ωB97M-V_chemical_potential_less_that_with_no_outer_waters_kJ_per_mol": -43.0}], "the_first_cluster's_B3LYP-D4_atoms_Å": "Pt 0.000 0.000 0.000; I 1.795 0.841 -1.716; O 0.691 -1.908 -0.240; O -0.698 1.892 0.363; O -1.407 -0.716 1.415; H 0.059 -2.579 0.182; H 1.551 -1.970 0.270; H -0.640 2.545 -0.397; H -0.118 2.246 1.117; H -2.158 -0.073 1.501; H -0.953 -0.688 2.320; O -0.659 3.638 -1.617; H -0.604 4.551 -1.291; H 0.123 3.529 -2.183; O 0.922 2.618 2.279; H 1.543 3.162 1.737; H 1.416 1.785 2.464; O -0.255 -0.466 3.755; H 0.684 -0.260 3.522; H -0.659 0.411 3.976; O 2.904 -1.876 1.224; H 2.995 -2.698 1.769; H 3.729 -1.797 0.720; O 2.582 3.823 0.438; H 2.468 3.136 -0.245; H 2.204 4.624 0.040; O -1.358 2.050 3.950; H -2.062 1.910 3.282; H -0.626 2.454 3.443; O 2.942 -4.130 2.760; H 3.331 -4.906 2.323; H 3.433 -4.042 3.593; O 0.152 -4.504 3.115; H -0.118 -3.918 3.863; H 1.121 -4.379 3.028; O -3.047 1.402 1.736; H -3.956 1.570 1.447; H -2.459 1.842 1.087; O -1.041 -3.490 0.904; H -0.615 -3.874 1.718; H -1.539 -2.714 1.224; O 2.242 0.223 2.891; H 2.530 -0.486 2.266; H 2.950 0.299 3.548; O -0.700 -2.789 5.103; H -0.173 -2.812 5.915; H -0.521 -1.903 4.701"}], "run_times": ["a search by a learned potential (OrbMol-v2, with a cheap continuum), with single points by B3LYP-D4 in C-PCM water in PySCF, 2 runs (3 to 13 atoms): 18 to 68 s each on 8 vCPUs (AMD EPYC, Intel Xeon).", "relaxation of the likeliest forms by B3LYP-D4 in C-PCM water, in PySCF, 2 runs (3 to 13 atoms): 17 to 214 s each on 4 vCPUs (AMD EPYC).", "a search by a learned potential (OrbMol-v2, with a cheap continuum), with single points and forces by B3LYP-D4 in C-PCM water in PySCF, 2 runs (13 to 14 atoms): 86 to 95 s each on 8 vCPUs (AMD EPYC, Intel Xeon).", "vibrations by B3LYP-D4 in C-PCM water, in PySCF, 5 runs (3 to 13 atoms): 5 to 333 s each on 4 vCPUs (AMD EPYC, Intel Xeon).", "def2-TZVPD single points in PySCF, in four functionals in SMD water, and in ωB97M-V also in C-PCM and a vacuum, 10 runs (1 to 13 atoms): 9 to 249 s each on 4 vCPUs (AMD EPYC, Intel Xeon).", "relaxation of the likeliest forms by B3LYP-D4 in C-PCM water, in PySCF, 3 runs (11 to 14 atoms): 69 to 377 s each on 8 vCPUs (AMD EPYC, Intel Xeon).", "a search of outer waters by a learned potential (OrbMol-v2, with a cheap continuum), 7 runs (37 to 49 atoms): 407 to 796 s each on 32 vCPUs (AMD EPYC, Intel Xeon).", "relaxation with outer waters by B3LYP-D4 in C-PCM water, in PySCF, 7 runs (37 to 49 atoms): 264 to 1,843 s each on 16 vCPUs (AMD EPYC, Intel Xeon).", "vibrations with outer waters by B3LYP-D4 in C-PCM water, in PySCF, 11 runs (37 to 49 atoms): 628 to 1,464 s each on 32 vCPUs (AMD EPYC, Intel Xeon).", "def2-TZVPD single points in PySCF, in three functionals in SMD water, 4 runs (47 to 49 atoms): 696 to 1,183 s each on 16 vCPUs (AMD EPYC, Intel Xeon).", "single point by B3LYP-D4 in C-PCM water, in PySCF (1 atoms): 11 s on 4 vCPUs (Intel Xeon).", "def2-TZVPD single points in PySCF, in three functionals in SMD water, 3 runs (37 atoms): 615 to 781 s each on 8 vCPUs (AMD EPYC)."]}